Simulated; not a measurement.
{"formula": "MgHfP2", "space_group": "R-3m", "property": "optical response and colour of a metal", "method": {"name": "r²SCAN", "program": "dft", "known_error": "In our tests on 21 metals, its reflectance near 633 nm missed the measured one by 4 percentage points in the median, but by 19 to 28 in copper, TiN and AuAl₂, and in an earlier test by 38 in VN."}, "notes": ["The spectrum is that of independent particles, without local fields or spin–orbit coupling. The free electrons' damping isn't calculated, but taken as 0.1 eV. The transitions between bands are smeared by 0.1 eV, and their lifetimes, which would smooth peaks and dips, are left out.", "A reflectance is a flat surface's at normal incidence, and the colour is that of its mirror reflection in daylight. They and ε are means over polarisations. The film is free-standing and has that mean ε, and the sunlight is AM1.5G. The sphere is far smaller than the wavelength, and a value for a range is a mean over photon energy. The dip is the lowest clear local minimum from 390 to 750 nm, and its place is only rough.", "The lowest plasmon is taken as the first energy at which ε₁ rises through zero with an ε₂ under 2, or under 5 if that zero is sharp. The strongest peak of energy loss can lie far higher."], "values": {"unscreened_plasma_energy_of_free_electrons_eV": 2.33, "least_unscreened_plasma_energy_over_polarisations_eV": 2.05, "polarisation_of_plasmon_and_onset": "across c", "lowest_plasmon_eV": 0.59, "interband_onset_eV": null, "width_of_clear_window_above_plasmon_eV": 0.61, "reflectance_percent": {"450 nm": 32, "550 nm": 50, "633 nm": 55, "650 nm": 54}, "permittivity_at_633_nm": {"ε1": 2.8, "ε2": 27}, "dip_in_reflectance": {"wavelength_nm": 400, "reflectance_percent": 27}, "interband_ε2": {"0.5 eV": 0.73, "0.75 eV": 0.26, "1 eV": 0.17, "1.25 eV": 1.6, "1.5 eV": 16, "2 eV": 25, "3 eV": 5.9, "5 eV": 13}, "colour_CIELAB": {"L*": 76, "a*": 0, "b*": 20, "C*": 20}, "sunlight_absorbed_by_an_opaque_piece_percent": 57, "daylight_through_a_10_nm_film_percent": 32, "width_of_hyperbolic_range_eV": 0.0, "absorption_of_a_small_sphere_in_water_um2_per_um3": {"400 to 700 nm": 16, "700 to 1350 nm": 1.4}, "mean_interband_ε2_from_800_to_2500_nm": 2.8}, "structure": {"cell": {"a": 3.737, "c": 18.595}, "sites": [["Mg", "3a", 0, 0, 0], ["Hf", "3b", 0, 0, 0.5], ["P", "6c", 0, 0, 0.2476]], "relaxed_in": "r²SCAN", "starting_structure": "a calculated one from the Alexandria database"}, "ground_state": {"method": "r²SCAN", "program": "dft", "energy_above_hull_meV_per_atom": 18, "magnetic_order": "none"}, "notes_on_the_results": {"notes": ["The free electrons' plasma energy is 2.33 eV (2.5 across c and 2.1 along c). The plasmon is given for light polarised across c, where the crystal conducts best. With the transitions between bands, the lowest plasmon lies at 0.59 eV, where that polarisation's ε₁ rises through zero and ε₂, with the free electrons' part, is 3.2. With such a loss a zero counts only if its width is under a fifth of its energy, and this one's width is 0.09 eV, which depends on the assumed damping. By axis, the lowest plasmons are: 0.59 eV across c and 0.55 eV along c.", "Up to 8 eV, the mean ε₂ of the transitions between bands has local peaks of 30 at 1.8 eV and 15 at 4.3 eV. For light polarised across c, the ε₂ of the transitions between bands is already over 1 at 0.3 eV, the lowest energy that is looked at, so no onset is given. But it falls under 1 higher up. Counting only energies below 5 eV, it stays there longest from 0.48 eV, and that stretch ends at 1.20 eV. It stays under 1 from the plasmon up to 1.20 eV, which is a clear window of 0.61 eV.", "At 633 nm, by axis, ε is 0.38 + 34i across c and 7.6 + 13i along c. Depending on the polarisation, it reflects 62% across c and 41% along c, a contrast of 21 points.", "Between 0.5 and 5 eV, a small sphere of it in water absorbs with its most prominent peak at 0.55 eV, where its cross-section for each volume is 12 μm² per μm³ and ε is −3.2 + 4.1i for the polarisation that absorbs most. By 5 eV that cross-section has risen further, to 36. The sphere's plasmon needs ε₁ near −3.5 and a small ε₂.", "From 1.97 eV to 2.58 eV, ε₁ is negative for one polarisation and positive for another. But to count as hyperbolic it has to be larger in size than ε₂ in both, and no such range is 0.05 eV wide. Within that stretch it comes nearest at 2.24 eV, where ε is −6.8 + 14i across c and 6.4 + 8.7i along c."]}, "run_times": {"this_property": ["r²SCAN single point with independent-particle optics (4 atoms, 864 k-points, 52 bands, k·p interpolation between the k-points): 24 s on 4 vCPUs (AMD EPYC)."]}}